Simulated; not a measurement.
{"formula": "V6MoRu", "space_group": "Amm2", "property": "plasma frequency and Fermi velocity", "method": {"name": "r²SCAN", "program": "The DFT code and BoltzTraP2 26.3.1", "known_error": "In our tests on 28 metals, its plasma frequencies missed the measured ones by 13% in the median and were mostly too high, most of all in the magnets Fe and FeSn, at 1.7 and 2.6 times the measured."}, "notes": ["BoltzTraP2 interpolated the bands from 768 irreducible k-points. The sums over the Fermi surface are at 300 K, without spin–orbit coupling. The plasma frequency is Drude's, unscreened. All electrons are taken to have one mean free path λ, which isn't calculated. Correlations that make electrons heavier are left out."], "values": {"plasma_frequency_eV": 5.48, "rms_fermi_velocity_1e5_m_per_s": 3.8, "resistivity_times_mean_free_path_1e-16_ohm_m2": 7.19, "lowest_plasma_frequency_eV": 5.04, "highest_plasma_frequency_eV": 6.19, "resistivity_times_mean_free_path_along_best_axis_1e-16_ohm_m2": 5.94, "resistivity_times_mean_free_path_along_worst_axis_1e-16_ohm_m2": 8.09}, "structure": {"cell": {"a": 4.32, "b": 8.291, "c": 6.021}, "sites": [["V", "2a", 0, 0, 0], ["V", "2b", 0.5, 0, 0.2459], ["V", "4d", 0, 0.2462, 0.2477], ["V", "4e", 0.5, 0.2466, 0.9978], ["Mo", "2a", 0, 0, 0.4946], ["Ru", "2b", 0.5, 0, 0.7528]], "relaxed_in": "r²SCAN", "starting_structure": "a calculated one from the Alexandria database"}, "ground_state": {"method": "r²SCAN", "program": "dft", "energy_above_hull_meV_per_atom": 36, "magnetic_order": "none"}, "notes_on_the_results": {"notes": ["The plasma frequency is 6.19 eV along c, 5.13 along b and 5.04 along a, with a root mean square of 5.48. On their own k-mesh, these sums have 1.07 states per eV and atom at the Fermi level.", "The resistivity times λ is 5.94 × 10⁻¹⁶ Ω m² along c, 7.99 along b and 8.09 along a, with a harmonic mean of 7.19.", "The remaining notes are on the crystal's structure and ground state.", "Another structure of this formula, one from OQMD in space group P4/mmm, lies 20 meV per atom below the crystal."]}, "run_times": {"this_property": ["r²SCAN single point with band energies (8 atoms, 420 k-points, bands at 128 k-points): 27 s on 4 vCPUs (AMD EPYC).", "r²SCAN single point with band energies, 4 runs (8 atoms, 420 k-points): from 10 s (bands at 324 k-points) to 38 s (bands at 320 k-points) on 16 vCPUs, summing to 1.7 min.", "BoltzTraP2, band interpolation and Boltzmann transport, 3 runs (8 atoms): from 5 s (8 bands, 128 irreducible k-points) to 10 s (9 bands, 768 irreducible k-points) on 4 vCPUs (AMD EPYC), summing to 21 s.", "Together these used 31 vCPU-minutes."]}}